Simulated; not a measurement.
{"formula": "HfZrMoPt", "space_group": "F-43m", "property": "relaxed structure and formation energy", "method": {"name": "r²SCAN", "program": "dft", "known_error": "On alloys and other crystals with few anions or none in our tests, it missed measured formation enthalpies by 0.05 eV per atom and volumes by 1.5% on average. Its competing phases and elements may have used any of our builds. Put on one zero, their energies agreed within 0.13 meV per atom in nine of ten, but about one magnetic run in fifty ended in another state."}, "notes": ["A learned potential took the relaxation's first steps, and DFT finished it. No distortion of lower symmetry was looked for, except any that an order of spins or orbitals brings, so the crystal may be unstable against one.", "The values with spin–orbit coupling rest on a further run, with no atom moved. All the others leave it out.", "The hull is built from a list of measured and predicted phases of these elements, in the same method. Most of those were relaxed by a learned potential and then loosely by DFT, which in a few left the potential's cell as it was.", "In our tests the cohesive energies of 22 transition metals missed by 0.4 eV per atom on average, and a compound carries its elements' errors in proportion.", "The states at the Fermi level are averaged over about 0.1 eV.", "Our list of phases has no other structure of this formula, so none was compared."], "structure": {"cell": {"a": 6.609}, "sites": [["Hf", "4a", 0, 0, 0], ["Zr", "4b", 0.5, 0.5, 0.5], ["Mo", "4c", 0.25, 0.25, 0.25], ["Pt", "4d", 0.75, 0.75, 0.75]], "relaxed_in": "r²SCAN", "before_relaxation": {"source": "a calculated one from the Alexandria database", "space_group": "F-43m", "cell": {"a": 6.638}, "sites": [["Hf", "4a", 0, 0, 0], ["Zr", "4b", 0.5, 0.5, 0.5], ["Mo", "4c", 0.25, 0.25, 0.25], ["Pt", "4d", 0.75, 0.75, 0.75]]}}, "values": {"formation_energy_eV_per_atom": -0.629, "energy_above_hull_meV_per_atom": 51, "cohesive_energy_eV_per_atom": 6.47, "band_gap_eV": 0.0, "states_at_fermi_level_per_eV_per_atom": 0.37, "unenhanced_sommerfeld_coefficient_mJ_per_K2_per_mol_of_atoms": 0.88, "density_g_per_cm3": 12.9, "volume_Å3_per_atom": 18.04, "magnetic_order": "none", "formation_energy_with_spin_orbit_eV_per_atom": -0.632, "band_gap_with_spin_orbit_eV": 0.0, "states_at_fermi_level_with_spin_orbit_per_eV_per_atom": 0.37, "dimensions_of_bonding": 3, "is_polar": false, "nearest_neighbours_Å": {"Hf–Mo": 2.86, "Zr–Pt": 2.86}, "neighbours": {"Hf": "4 Mo at 2.86 Å, 4 Pt at 2.86 Å and 6 Zr at 3.30 Å", "Zr": "4 Pt at 2.86 Å, 4 Mo at 2.86 Å and 6 Hf at 3.30 Å", "Mo": "4 Hf at 2.86 Å, 4 Zr at 2.86 Å and 6 Pt at 3.30 Å", "Pt": "4 Zr at 2.86 Å, 4 Hf at 2.86 Å and 6 Mo at 3.30 Å"}, "lowest_mixture_of_other_formulas": [{"formula": "HfMo2", "space_group": "Fd-3m", "share_of_atoms": 0.375, "formation_energy_eV_per_atom": -0.166, "structure_is_from": "the Materials Project"}, {"formula": "HfZrPt", "space_group": "Pnma", "share_of_atoms": 0.375, "formation_energy_eV_per_atom": -0.842, "structure_is_by_analogy": true}, {"formula": "ZrPt", "space_group": "Cmcm", "share_of_atoms": 0.25, "formation_energy_eV_per_atom": -1.207, "structure_is_from": "the Materials Project"}], "energy_above_that_mixture_meV_per_atom": 51}, "notes_on_the_results": {"notes": ["The formation energy is relative to hcp Hf, ω-Zr (lower in r²SCAN than its usual form), bcc Mo and fcc Pt.", "No lower state came from starting with parallel or opposed spins."]}, "run_times": {"relaxation_and_ground_state": ["The learned potential PET-MAD, first guess at the structure, which DFT may not use (4 atoms): 10 s on 4 vCPUs (AMD EPYC).", "r²SCAN single point, 8 runs: from 6 s (4 atoms, 8×8×8 k-mesh, light settings) to 25 s (8 atoms, 216 k-points, spin-polarised, light settings) on 4 vCPUs (Intel Xeon), summing to 96 s.", "r²SCAN relaxation, 2 runs (4 atoms, 4 steps): 15 s (8×8×8 k-mesh) and 40 s (14×14×14 k-mesh) on 4 vCPUs (Intel Xeon).", "r²SCAN single point with band energies (4 atoms, 9×9×9 k-mesh, bands at 108 k-points): 21 s on 4 vCPUs (Intel Xeon).", "r²SCAN single point with density of states (4 atoms, 12×12×12 k-mesh): 16 s on 4 vCPUs (Intel Xeon).", "r²SCAN+SOC single point with density of states (4 atoms, 12×12×12 k-mesh): 14 s on 16 vCPUs (Intel Xeon).", "Together these used 17 vCPU-minutes."]}}